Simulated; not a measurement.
{"formula": "Ce3Ni2Ga2", "space_group": "Pbcm", "property": "Bader charges", "method": {"name": "r²SCAN, with Bader's analysis of the density", "program": "our DFT code", "known_error": "In our tests on over 100 crystals, our DFT code's and VASP's mean charges of an element differed by 0.01 e in the median, and by about 0.3 e at most, in perchlorates, where our DFT code's match a calculation with all the electrons."}, "notes": ["Sites are numbered by element in the order of the structure's list, and are given only where an element's atoms differ by 0.05 e or more.", "A Bader charge is not an oxidation state: in a salt it's usually smaller, and in an alloy it also counts how the atoms share the space.", "Our own script averages the atoms' charges, and gives any maximum of the density on a bond between two like atoms of a non-metal or metalloid to those atoms.", "Electrons between the atoms, as in an electride, count as an atom's unless the density has a maximum there.", "The remaining notes are on the crystal's structure and ground state.", "r²SCAN leaves the 4f electron of trivalent Ce at the Fermi level, which can make an insulator a metal. A partly filled 4f shell has several states in r²SCAN, and a calculation can end in one that is up to 0.1 eV per atom above the lowest.", "r²SCAN can give a metal moments that are too large, or that the real one lacks, and can choose the wrong order."], "caution": "The crystal's structure or ground state is in some doubt; see the notes after the results.", "structure": {"cell": {"a": 5.64, "b": 8.128, "c": 12.753}, "sites": [["Ce", "4d", 0.1494, 0.2445, 0.25], ["Ce", "8e", 0.3419, 0.5983, 0.0943], ["Ni", "8e", 0.1148, 0.5352, 0.5873], ["Ga", "4c", 0.1495, 0.25, 0], ["Ga", "4d", 0.3408, 0.8932, 0.25]], "relaxed_in": "r²SCAN", "starting_structure": "a calculated one from the Materials Project"}, "values": {"mean_charges_e": {"Ce": 1.12, "Ni": -0.84, "Ga": -0.84}, "charges_of_unlike_sites_e": {"Ce1": 1.18, "Ce2": 1.09, "Ga1": -0.65, "Ga2": -1.02}, "mean_basin_volumes_Å3": {"Ce": 22.6, "Ni": 17.2, "Ga": 21.9}}, "ground_state": {"method": "r²SCAN", "program": "our DFT code", "energy_above_hull_meV_per_atom": 40, "magnetic_order": "ferromagnetic", "kind_of_order_is_decided_in_this_method": false}, "notes_on_the_results": {"notes": ["The remaining notes are on the crystal's structure and ground state.", "The magnetic order is undecided, since the lowest states are too close to rank with confidence."]}, "run_times": {"this_property": ["Our DFT code, r²SCAN single point with Bader charges (28 atoms, 168 k-points, spin-polarised): 7.4 min on 16 vCPUs (Intel Xeon)."]}}